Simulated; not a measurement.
{"formula": "Gd2NiPtO6", "space_group": "P2_1/c", "property": "magnetic ordering temperature, exchange couplings and magnons", "method": {"name": "r²SCAN+U (U = 2.4 eV on Ni) fit to collinear orders' energies, with a classical Monte Carlo", "program": "The DFT code and UppASD 6.0.2", "known_error": "On oxides and fluorides with a U it was mostly too low, and came within a quarter of the measured ordering temperature for 7 of 9 in our first test but only 1 of 11 in a second, where it gave 0.1 to 2 times the measured one, and it was far too high for a ferromagnetic iodide."}, "notes": ["These values belong to the calculated collinear order, which may well not be the real one, and another order would have others.", "The couplings are from the energies of collinear orders, with the relaxed crystal held. 57 runs were made, in cells of up to 40 atoms. The k-meshes have 18 to 36 points.", "The Curie–Weiss temperature is much rougher than an ordering temperature, and can have the wrong sign where couplings compete.", "A coupling's neighbours are the number of such pairs that an atom of its first site has, on average.", "With a U the couplings and magnons may still be too strong. Classical spins order too low, which can hide that in the temperature.", "The values leave out spin–orbit coupling.", "The remaining notes are on the crystal's structure and ground state.", "In our tests on oxides, the gap in r²SCAN with a U missed measured ones by 0.5 eV on average, and was about as often too wide as too narrow.", "r²SCAN+U can choose the wrong magnetic order, or give one to a crystal that really has none."], "caution": "Some of these results are doubtful; see the notes after them.", "structure": {"cell": {"a": 5.333, "b": 5.73, "c": 9.344, "beta": 124.83}, "sites": [["Gd", "4e", 0.2271, 0.0747, 0.7494], ["Ni", "2a", 0, 0, 0], ["Pt", "2d", 0.5, 0, 0.5], ["O", "4e", 0.1338, 0.1926, 0.4442], ["O", "4e", 0.2592, 0.6981, 0.4427], ["O", "4e", 0.3662, 0.0401, 0.251]], "relaxed_in": "r²SCAN+U (U = 2.4 eV on Ni)", "starting_structure": "a calculated one from the Materials Project"}, "values": {"curie_temperature_K": null, "mean_field_temperature_K": null, "curie_weiss_temperature_K": -2.3, "model_keeps_the_order": null, "magnon_bandwidth_meV": null, "mean_spins_with_what_they_induce_μB": {"Gd": 7.0, "Ni": 2.0}, "chief_couplings": [{"pair": "Gd–Ni", "distance_Å": 3.1, "neighbours": 1, "spins": "half opposed", "J_meV": -0.31}, {"pair": "Gd–Ni", "distance_Å": 3.22, "neighbours": 1, "spins": "half opposed", "J_meV": 0.53}, {"pair": "Gd–Ni", "distance_Å": 3.41, "neighbours": 1, "spins": "half opposed", "J_meV": 0.12}, {"pair": "Gd–Ni", "distance_Å": 3.81, "neighbours": 1, "spins": "half opposed", "J_meV": 0.84}, {"pair": "Gd–Ni", "distance_Å": 6.06, "neighbours": 1, "spins": "half opposed", "J_meV": -0.07}, {"pair": "Gd–Ni", "distance_Å": 6.25, "neighbours": 1, "spins": "half opposed", "J_meV": -0.08}, {"pair": "Gd–Ni", "distance_Å": 6.4, "neighbours": 1, "spins": "half opposed", "J_meV": -0.07}, {"pair": "Gd–Gd", "distance_Å": 3.76, "neighbours": 2, "spins": "opposed", "J_meV": -0.29}, {"pair": "Gd–Gd", "distance_Å": 3.93, "neighbours": 1, "spins": "opposed", "J_meV": -0.25}, {"pair": "Gd–Gd", "distance_Å": 3.95, "neighbours": 1, "spins": "opposed", "J_meV": -0.17}, {"pair": "Gd–Gd", "distance_Å": 4.08, "neighbours": 2, "spins": "opposed", "J_meV": -0.1}, {"pair": "Gd–Gd", "distance_Å": 6.21, "neighbours": 1, "spins": "opposed", "J_meV": -0.09}, {"pair": "Ni–Ni", "distance_Å": 5.48, "neighbours": 4, "spins": "parallel", "J_meV": 0.34}, {"pair": "Ni–Ni", "distance_Å": 5.48, "neighbours": 4, "spins": "parallel", "J_meV": 0.21}, {"pair": "Ni–Ni", "distance_Å": 5.73, "neighbours": 2, "spins": "parallel", "J_meV": 0.3}]}, "ground_state": {"method": "r²SCAN+U", "program": "dft", "energy_above_hull_meV_per_atom": 5, "magnetic_order": "ferrimagnetic", "kind_of_order_is_decided_in_this_method": false}, "notes_on_the_results": {"notes": ["They are fitted to E = −Σ J e·e over pairs of unit vectors, so a positive J favours parallel spins. There are 30 couplings, out to 6.6 Å, which take in those of longer bonds. Of the couplings, 15 are too small to tell from none, and taken as none. The fit has no separate term for one bond within that reach, at 6.27 Å, so its coupling is either missing or taken in by others. The fit misses the energies by 0.07 meV per spin, where those energies span 1.7 meV per spin. So large a misfit could hide weak couplings that matter, so the results are rough.", "All of one atom's couplings add up to: Gd +1.27, Ni +2.80 meV. In such a sum each counts as positive where it favours this order. In the model, parallel spins lie 0.21 meV per spin above this order, with the structure held.", "Cooled in UppASD, the model ends in a spiral or canted state, 0.12 meV per spin below this order. That gain is 12.2% of the cooled state's energy. In that state the Gd–Ni pairs at 3.22 Å that are opposed in this order have a mean cosine of +0.34, and the Gd–Ni pairs at 3.81 Å that are opposed in this order have a mean cosine of +0.59. The gain is under twice what the fit misses its own energies by, so it doesn't show which state is really lower.", "In a classical Monte Carlo (UppASD) the cooled state orders at 5.9 K, against 12 K in mean field. Since that state isn't the collinear order that was calculated, neither of its temperatures is given as a value. In a ferrimagnet the Curie–Weiss temperature describes only the susceptibility far above the transition, and says little about the transition itself.", "With the same couplings, quantum spins that all had one S would have mean-field and Curie–Weiss temperatures (S + 1)/S times as large as these classical ones. But the model's moments differ in size, and if the real spins do too, no such factor holds.", "The remaining notes are on the crystal's structure and ground state.", "The magnetic order is undecided, since the lowest states are too close to rank with confidence."]}, "run_times": {"this_property": ["r²SCAN+U single point, 4 runs (20 atoms, 36 k-points, spin-polarised): 33 to 51 s each on 4 vCPUs (Intel Xeon), summing to 2.7 min.", "r²SCAN+U single point, 53 runs (spin-polarised): from 12 s (20 atoms, 36 k-points) to 4.0 min (40 atoms, 24 k-points) on 16 vCPUs (Intel Xeon), summing to 37 min.", "UppASD, classical Heisenberg Monte Carlo temperature scan with the model's ground state (6 spins and 52 couplings per cell, supercells of some thousands of spins): 21 s on 16 vCPUs (Intel Xeon).", "Together these used 10 vCPU-hours."]}}